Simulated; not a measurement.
{"title": "Selective deposition: a molecule's loss from a full layer of CF₃COOH [trifluoroacetic acid] on bare Mo(110), by H₂ [hydrogen]", "notation": "A star marks what is bound to the surface. Where an atom or a bond is called the face's, it may be the layer's.", "scope": "Only a few sorts of loss were searched, and “the by-product” is whatever leaves the layer. The co-reactant has to react within the layer. Any that splits elsewhere on the metal and diffuses in is left out. No other isomer of what leaves was searched.", "series": [{"series": "Selective deposition: a molecule's loss from a layer of CF₃COOH [trifluoroacetic acid] on each surface, by H₂ [hydrogen]", "what_changes": "the surface"}, {"series": "Selective deposition: a molecule's loss from a layer of each inhibitor on bare Mo(110), by H₂ [hydrogen]", "what_changes": "the inhibitor"}, {"series": "Selective deposition: a molecule's loss from a layer of CF₃COOH [trifluoroacetic acid] on bare Mo(110), by each co-reactant", "what_changes": "the co-reactant"}], "method": {"slab": "The slab was cut from the bulk crystal, with 4 atomic layers. The lowest 2 are held at the bulk's places. Its pattern was then repeated in a wider cell. It carries a layer of C₂OF₃ and O from CF₃COOH, held by C–Mo and O–Mo bonds (CF₃COOH → C₂OF₃* + O* + ½ H₂), with 6 in the cell, or 3.9 per nm². Learned potentials proposed that packing, and it's full by our own criterion. For each sort of loss up to three molecules were tried, from the half that the potential finds better held (or the nearest pairs, for a disulfide), and the easiest is given. A weaker one may go sooner, and the last ones later. For this record DFT relaxed all but the 44 held atoms of the slab's 130 (Mo₈₈C₁₂O₁₂F₁₈), in a periodic cell of 12.96 by 13.34 Å at 117° (1.54 nm²) that is 25 Å high.", "dft": "Plane-wave PAW DFT, with a cutoff of 570 eV (around which the plane waves fade out), a 2×2 mesh of k-points shifted from Γ by 0.5 and 0.5 of a step, Gaussian smearing of 0.2 eV and a dipole correction. Each gas is one molecule in a box, at the same cutoff. Structures were converged on r²SCAN+rVV10's own forces, to 0.03 eV/Å unless a doubt says otherwise, by our optimiser, in which a learned potential only chooses the next point. Each energy is then a single point with a search for lower electronic states, magnetic ones included. The values in optB88-vdW, rev-vdW-DF2 and RPBE are such single points on r²SCAN+rVV10's structures, and not those methods' own minima or saddles. RPBE has no dispersion term, so can put a state that dispersion binds, as it does a large adsorbed molecule, far too high.", "search_for_poses": "The bound state is the lowest unreacted one that the searches for reactions met, so only places near the reacting sites were tried.", "search_for_reactions": "The sorts of reaction were chosen by rule, from the molecule's groups and the face's sites. Each was searched with the potential PET-MAD (PET-MAD-S 1.6, learned from r²SCAN without spin), with D3(BJ) added, from many docked starts at a few sites of each kind, by climbing from half-made bonds and by driving them. DFT followed the likeliest paths of the likeliest sorts, going by their tops and by how firmly their products are held. A product is its own path's, and a lower one may lie at another site. A saddle has a negative curvature in DFT, and was followed down on both sides. No barrier was searched for between the gas, the bound state and a path's own start. A lower path, or another reaction altogether, may exist.", "warnings": "The optimiser's points go through the program's interface for dynamics, which can warn of a trajectory's energy whenever the search jumps to an unrelated structure. A real change of electronic state at a given structure shows against its single point, and is then listed as a doubt.", "states": "All of these are r²SCAN+rVV10's, unless a key names another method. An atom's number is its place in the cell, and a bonded neighbour is any atom within about 1.3 times the sum of the covalent radii, which at a saddle can be a mere contact. Energies count from the surface before the step, with any arriving gas far away. An imaginary wavenumber is from DFT's curvature along a direction that the optimiser's model gave, so its size is a lower limit. Where a molecule has no bound empty level, its LUMO is a state of its box. The dipole is the whole cell's, and is positive where its positive end is on top. Lists of vibrations hold the other atoms still, and so can give a smaller imaginary one. Positions are those of the molecule and the atoms that hold it, with the vacuum along +z."}, "known_errors": ["This method's transition states missed our check against measurements: r²SCAN+rVV10 put 18 of 19, mostly of small molecules on silicon and metals, lower against the gas than experiments do, and was off by 0.38 eV on average (76% of their mean size, or 3.7 decades in a rate at 250 °C), and rev-vdW-DF2 by 0.30 eV (59%). A second check judged r²SCAN+rVV10's mean errors by pass marks that we fixed beforehand. Its measurements are mostly of small molecules, and its desorptions mostly of weakly bound ones, near 200 K. The 55 free-energy barriers to desorption from metals were 22% off, mostly too high, which passes, but is no better than guessing one value for all (rev-vdW-DF2 was 30% off, mostly too low, and misses). Without Au and Ag r²SCAN+rVV10's error is 32%, which would miss. The 31 on bare oxides and graphite were 18% off, which passes (rev-vdW-DF2 was 29% off, and misses). The 20 prefactors of desorption were 1.5 decades off, mostly too high, which only just passes, but is no better than guessing one value for all. The 16 free-energy barriers to a first reaction on metals were 26% off, mostly too low, which misses (rev-vdW-DF2 was 26% off, mostly too low, and misses). The 14 free-energy barriers to a layer's decomposition on metals were 51% off, mostly too high, which misses, and is no better than guessing one value for all (rev-vdW-DF2 was 50% off, and misses). The worst was four times too high, in a perfect layer that left its fragments no free site, and 3 more layers gave no value. The 10 chances that a precursor reacts at a collision were 4.2 decades off, too high in 8, which misses, and is no better than guessing one value for all (rev-vdW-DF2 was 4.0 decades off, too high in 8, and misses). About half of those references are our estimates from the dose that saturates a face, whereas the calculation is for its best site. The 12 chances that H₂ or CH₄ reacts at a collision with a metal were 1.6 decades off, too high in 12, which passes (rev-vdW-DF2 was 1.0 decades off, too high in 10, and passes). The 43 full layers' densities were 27% off, which misses. On metals the outcome was right for 42 of 43 molecules that react on heating, and 18 of 27 that leave whole, which misses. Another 5 of its slowest cases hadn't ended. No rate was checked for a precursor of Mo, Ru or Hf, on a native oxide, or for any precursor on a layer.", "Outside the rates, energies are electronic ones, extrapolated to no smearing, with no zero-point, thermal or entropy terms and no spin–orbit coupling. They hold for this slab and coverage, and the slab's size wasn't varied for this case.", "The layer is one small, perfect patch, and its neighbours' rearranging adds noise to every energy. A molecule beside a gap, a step or an earlier loss may go much sooner. One that has made further bonds to the face or to its neighbours, which this layer leaves out, may go much later.", "These are calculated steps on ideal slabs, and no forecast of whether or where a film grows, even where the methods agree. A rule that we built on such steps called 22 of 50 published cases of selective deposition rightly (44%), where always saying “no selectivity” gets 25."], "doubts": ["Some of these results are doubtful; see the notes after them."], "reactions": [{"sort": "the group's replacement by the co-reactant", "equation": "C₂F₃O* + H₂ → C₂HF₃O + H*", "reacting_bonds": {"where_the_path's_search_began": "at a Mo atom bonded to one C, ten Mo and one O, for the first molecule that was tried", "bonds_to_form": ["H132–C97"], "bonds_to_break": ["H131–H132"], "pairs_that_the_search_drew_together": ["H131–Mo83"], "bonds_free_to_break_or_stay": ["O96–Mo78", "O96–Mo83", "C97–Mo79", "C97–Mo83", "C97–Mo84"]}, "outcome": "One saddle was found on the path. Another proposed path has a saddle 0.25 eV lower in r²SCAN+rVV10, but was passed over, as its product was poorer or its other stages higher or not found.", "values": [{"quantity": "energy of the highest saddle, from the reactants apart", "eV": {"optB88-vdW": 0.32, "rev-vdW-DF2": 0.24, "RPBE": 0.57}}, {"quantity": "largest rise to a saddle on the path itself", "definition": "The energy of the saddle less that of the path's start. That minimum lies above the reactants apart, so the rise from the gas is larger.", "eV": {"r²SCAN+rVV10": 0.1, "optB88-vdW": 0.1, "rev-vdW-DF2": 0.08, "RPBE": 0.08}, "agreement": "The slab's 3 methods with dispersion span 0.02 eV, or 20% of r²SCAN+rVV10's value."}, {"quantity": "reaction energy with all the products on the surface, from the reactants apart", "eV": {"r²SCAN+rVV10": -0.67, "optB88-vdW": -0.5, "rev-vdW-DF2": -0.53, "RPBE": -0.22}, "agreement": "The slab's 3 methods with dispersion agree on the sign, and span 0.17 eV, or 25% of r²SCAN+rVV10's value. RPBE, without dispersion, has the same sign as r²SCAN+rVV10."}, {"quantity": "reaction energy with the by-product in the gas, from the reactants apart", "eV": {"r²SCAN+rVV10": 1.4, "optB88-vdW": 1.25, "rev-vdW-DF2": 1.19, "RPBE": 0.06}, "agreement": "The slab's 3 methods with dispersion agree on the sign, and span 0.21 eV, or 15% of r²SCAN+rVV10's value. RPBE, without dispersion, has the same sign as r²SCAN+rVV10."}, {"quantity": "desorption energy of the by-product, which includes the surface's relaxation afterwards, with no barrier searched for"}], "states": [{"state": "the path's start", "is": "a minimum", "energy_eV": 0.05, "lengths_Å": {"H132–C97": 2.28, "H131–H132": 0.88, "H131–Mo83": 1.86, "O96–Mo78": 2.16, "O96–Mo83": 2.27, "C97–Mo79": 2.3, "C97–Mo83": 2.24, "C97–Mo84": 2.18}, "bonded_neighbours_Å": {"Mo78": "O123 2.00, O109 2.01, O96 2.16, 10 Mo at 2.68 to 3.20", "Mo79": "O130 2.05, O96 2.15, C97 2.30, 10 Mo at 2.62 to 3.23", "Mo83": "H132 1.84, H131 1.86, C97 2.24, O96 2.27, 10 Mo at 2.66 to 3.25", "Mo84": "O116 2.04, C97 2.18, 10 Mo at 2.66 to 3.17", "O96": "C97 1.39, Mo79 2.15, Mo78 2.16, Mo83 2.27", "C97": "O96 1.39, C98 1.53, Mo84 2.18, Mo83 2.24, Mo79 2.30", "H131": "H132 0.88, Mo83 1.86", "H132": "H131 0.88, Mo83 1.84"}, "bader_charges_e": {"Mo78": 0.95, "Mo79": 0.64, "Mo83": 0.47, "Mo84": 0.6, "O96": -1.11, "C97": -0.03, "H131": -0.07, "H132": -0.03, "sum over the atoms from the gas": -0.1}, "work_function_eV": 6.09, "dipole_e_Å": -1.08, "other_bonds_since_the_reactants": "Mo79–O96 and Mo83–H132 formed, and Mo82–O117 parted"}, {"state": "the saddle", "is": "a saddle", "lengths_Å": {"H132–C97": 1.69, "H131–H132": 1.02, "H131–Mo83": 1.83, "O96–Mo78": 2.18, "O96–Mo83": 2.79, "C97–Mo79": 2.38, "C97–Mo83": 2.25, "C97–Mo84": 2.3}, "angles_deg": {"H131–H132–C97": 149, "Mo79–C97–H132": 133, "Mo83–C97–H132": 52, "Mo84–C97–H132": 113}, "imaginary_wavenumber_per_cm": 564, "bonded_neighbours_Å": {"Mo78": "O123 1.99, O109 2.01, O96 2.18, 10 Mo at 2.69 to 3.23", "Mo79": "O130 2.06, O96 2.08, C97 2.38, 10 Mo at 2.61 to 3.23", "Mo83": "H132 1.79, H131 1.83, C97 2.25, 10 Mo at 2.60 to 3.23", "Mo84": "O116 2.04, C97 2.30, 10 Mo at 2.61 to 3.22", "O96": "C97 1.38, Mo79 2.08, Mo78 2.18", "C97": "O96 1.38, C98 1.55, Mo83 2.25, Mo84 2.30, Mo79 2.38", "H131": "Mo83 1.83, Mo82 2.15", "H132": "Mo83 1.79"}, "bader_charges_e": {"Mo78": 1.0, "Mo79": 0.64, "Mo83": 0.36, "Mo84": 0.56, "O96": -1.08, "C97": 0.06, "H131": -0.18, "H132": 0.01}, "work_function_eV": 6.08, "dipole_e_Å": -1.07, "other_bonds_since_the_reactants": "Mo82–H131 formed, and Mo82–O117 parted"}, {"state": "the path's end", "is": "a minimum", "energy_eV": -0.67, "lengths_Å": {"H132–C97": 1.13, "H131–H132": 1.99, "H131–Mo83": 1.91, "O96–Mo78": 2.21, "O96–Mo83": 2.84, "C97–Mo79": 2.64, "C97–Mo83": 2.33, "C97–Mo84": 2.4}, "bonded_neighbours_Å": {"Mo78": "O123 1.99, O109 2.00, O96 2.21, 10 Mo at 2.70 to 3.24", "Mo79": "O130 2.06, O96 2.08, 10 Mo at 2.61 to 3.17, C97 2.64", "Mo83": "H131 1.91, H132 2.12, C97 2.33, 10 Mo at 2.59 to 3.17", "Mo84": "O116 2.02, C97 2.40, 10 Mo at 2.62 to 3.26", "O96": "C97 1.40, Mo79 2.08, Mo78 2.21", "C97": "H132 1.13, O96 1.40, C98 1.53, Mo83 2.33, Mo84 2.40, Mo79 2.64", "H131": "Mo82 1.90, Mo83 1.91, Mo87 2.00", "H132": "C97 1.13, Mo83 2.12"}, "bader_charges_e": {"Mo78": 1.02, "Mo79": 0.6, "Mo83": 0.28, "Mo84": 0.58, "O96": -1.08, "C97": 0.18, "H131": -0.42, "H132": 0.02}, "work_function_eV": 6.09, "dipole_e_Å": -1.07, "other_bonds_since_the_reactants": "Mo79–O96, Mo82–H131, Mo83–H132 and Mo87–H131 formed, and Mo82–O117 parted"}, {"state": "the surface after the step", "is": "a minimum", "lengths_Å": {"H131–Mo83": 1.93}, "bonded_neighbours_Å": {"Mo78": "O109 2.00, O123 2.00, 10 Mo at 2.72 to 3.17", "Mo79": "O130 1.99, 10 Mo at 2.61 to 3.16", "Mo83": "H131 1.93, O116 2.35, 10 Mo at 2.64 to 3.23", "Mo84": "O116 2.00, 10 Mo at 2.61 to 3.45", "H131": "Mo83 1.93, Mo82 1.93, Mo87 2.05"}, "bader_charges_e": {"Mo78": 0.77, "Mo79": 0.34, "Mo83": 0.29, "Mo84": 0.3, "H131": -0.43}, "work_function_eV": 5.94, "dipole_e_Å": -0.95, "other_bonds_since_the_reactants": "Mo82–H131, Mo83–O116 and Mo87–H131 formed, and Mo82–O117 parted"}, {"state": "the leaving gas", "is": "a molecule of C₂HOF₃", "lengths_Å": {"H132–C97": 1.11}, "bonded_neighbours_Å": {"O96": "C97 1.19", "C97": "H132 1.11, O96 1.19, C98 1.54", "H132": "C97 1.11"}, "bader_charges_e": {"O96": -1.11, "C97": 1.15, "H132": 0.06}, "homo_lumo_gap_eV": {"r²SCAN+rVV10": 4.24}}], "vibrations_at_its_top": {"method": "r²SCAN+rVV10, harmonic, with imaginary wavenumbers written as negative", "moving_atoms": "C2H2F3O", "zero_point_energy_less_the_reactants_eV": 0.07, "wavenumbers_per_cm": [1814, 1652, 1208, 1145, 1112, 1033, 885, 829, 753, 713, 620, 574, 537, 502, 488, 408, 348, 266, 219, 157, 90, 78, 49, -553]}, "positions_Å": {"the saddle": "Mo78 -1.46 7.55 12.79; Mo79 -1.97 4.80 12.73; Mo82 -3.69 9.66 12.66; Mo83 -4.29 7.05 12.65; Mo84 -4.54 4.35 12.75; O96 -2.21 6.16 14.29; C97 -3.52 5.72 14.29; C98 -3.96 5.31 15.72; F99 -4.95 6.10 16.17; F100 -4.42 4.04 15.73; F101 -2.95 5.39 16.58; H131 -4.37 8.19 14.07; H132 -4.25 7.24 14.43", "the surface after the step": "Mo78 -1.53 7.49 12.70; Mo79 -1.94 4.80 12.64; Mo82 -3.72 9.60 12.67; Mo83 -4.29 6.84 12.61; Mo84 -4.49 4.22 12.62; Mo87 -6.48 9.21 12.81; H131 -4.82 8.36 13.67"}}], "rates": {"about": "Rates are by transition-state theory, from each named method's energies on r²SCAN+rVV10's structures, with a value for each temperature. The spread is the range of the methods' logarithms. rev-vdW-DF2 and optB88-vdW are close kin, so their agreement shows little. Gases are ideal, with their translation, rigid rotation, symmetry number and spin. Calculated vibrations are r²SCAN+rVV10's harmonic ones, of the whole molecule and of the surface's light atoms that it engages. A small imaginary one counts as real, and any under 50 cm⁻¹ is raised to that. Every site is taken to cover 0.2 nm², to match the calculated one, to ignore its neighbours and to trap each molecule that strikes it while it's empty. Desorption follows from that by detailed balance. “At once” marks a constant over kT/h, about 10¹³ s⁻¹, where this theory fails and no spread is given. A reaction's rate is how fast an unreacted site is converted for good, if that were its only reaction. A layer's group that leaves as a molecule counts as lost only once it's in the gas. The rate includes the wait for a molecule, so it can't exceed the collisions, and methods that all reach that limit may still differ on the barrier. Tunnelling, other conformers and a weakly bound molecule's free gliding are left out, so the spread isn't the whole error. These are single steps on an ideal face, and not rates of growth.", "celsius": [150, 250, 350, 450], "gas_pressure_Pa": 10, "log10_collisions_with_a_site_per_second": [5.3, 5.2, 5.2, 5.1], "reactions": [{"equation": "C₂F₃O* + H₂ → C₂HF₃O + H*", "vibrations": "calculated", "desorption_of_its_by_product": {"log10_prefactor_per_second_at_250_C": 18.9, "arrhenius_activation_energy_eV_at_250_C": {"r²SCAN+rVV10": 2.0, "rev-vdW-DF2": 1.65, "optB88-vdW": 1.67}, "log10_rate_constant_per_second": {"r²SCAN+rVV10": [-0.3, 2.8, 5.0], "rev-vdW-DF2": [-0.7, 3.1, 5.6, 7.4], "optB88-vdW": [-1.0, 2.8, 5.4, 7.2]}}, "log10_chance_that_a_colliding_molecule_reacts_before_it_leaves": {"r²SCAN+rVV10": [-14.3, -10.9, -8.7, -7.1], "rev-vdW-DF2": [-11.8, -8.9, -7.0, -5.6], "optB88-vdW": [-12.4, -9.4, -7.4, -6.0], "spread": [2.5, 2.0, 1.7, 1.5]}, "log10_rate_per_site_per_second": {"r²SCAN+rVV10": [-9.1, -5.7, -3.5, -2.0], "rev-vdW-DF2": [-3.7, -1.8, -0.5], "optB88-vdW": [-7.2, -4.2, -2.3, -0.9]}}]}, "notes_on_the_results": {"doubts": ["The layer is crowded, in that its weakest molecule gains 1.7 eV less than a lone one in r²SCAN+rVV10. Any one molecule's loss can relieve that, so a fast loss may only thin the layer.", "No bound state of the whole molecule was found."]}, "run_times": ["r²SCAN+rVV10 relaxation, with the learned potential PET-MAD choosing the steps, 7 runs (125 to 132 atoms): 291 to 2,861 s each on 16 vCPUs (AMD EPYC, Intel Xeon).", "r²SCAN+rVV10 single point, with a search for lower electronic states, 10 runs (125 to 132 atoms): 1,501 to 6,904 s each on 16 vCPUs (AMD EPYC, Intel Xeon).", "r²SCAN+rVV10 relaxation of a molecule in the DFT code, with the learned potential PET-MAD choosing the steps, 2 runs (2 to 7 atoms): 11 to 24 s each on 8 vCPUs (AMD EPYC).", "r²SCAN+rVV10 single point of a molecule in the DFT code, with a search for lower electronic states, 2 runs (2 to 7 atoms): 14 to 29 s each on 8 vCPUs (AMD EPYC).", "search for the step's paths with the learned potential PET-MAD and D3(BJ) (132 atoms): 3,516 s on 32 vCPUs (Intel Xeon).", "r²SCAN+rVV10 search for saddles and their ends in the DFT code, with the learned potential PET-MAD choosing the steps (132 atoms): 8,203 s on 16 vCPUs (Intel Xeon).", "anneals by molecular dynamics, and relaxations with a learned potential, and not DFT (125 atoms): 54 s on one shared H100.", "rev-vdW-DF2 single point of a molecule in the DFT code, with a search for lower electronic states, 2 runs (2 to 7 atoms): 11 to 32 s each on 8 vCPUs (AMD EPYC, Intel Xeon).", "optB88-vdW single point of a molecule in the DFT code, with a search for lower electronic states, 2 runs (2 to 7 atoms): 9 to 32 s each on 8 vCPUs (AMD EPYC, Intel Xeon).", "RPBE single point of a molecule in the DFT code, with a search for lower electronic states, 2 runs (2 to 7 atoms): 6 to 19 s each on 8 vCPUs (AMD EPYC, Intel Xeon).", "rev-vdW-DF2 single point, with a search for lower electronic states (130 atoms): 695 s on 16 vCPUs (AMD EPYC).", "optB88-vdW single point, with a search for lower electronic states (130 atoms): 2,571 s on 16 vCPUs (Intel Xeon).", "RPBE single point, with a search for lower electronic states (130 atoms): 1,676 s on 16 vCPUs (Intel Xeon).", "rev-vdW-DF2 single points on 4 structures in the DFT code, with a search for lower electronic states (132 atoms): 12,399 s on 16 vCPUs (Intel Xeon).", "optB88-vdW single points on 4 structures in the DFT code, with a search for lower electronic states (132 atoms): 3,690 s on 16 vCPUs (Intel Xeon).", "RPBE single points on 4 structures in the DFT code, with a search for lower electronic states (132 atoms): 11,497 s on 16 vCPUs (Intel Xeon).", "r²SCAN+rVV10 force constants by finite differences in the DFT code, 4 runs (125 to 132 atoms): 679 to 10,326 s each on 16 vCPUs (Intel Xeon).", "r²SCAN+rVV10 force constants by finite differences in the DFT code, 2 runs (2 to 7 atoms): 23 to 316 s each on 8 vCPUs (AMD EPYC, Intel Xeon)."]}